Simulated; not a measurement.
{"formula": "Sc4BiSbTe2", "space_group": "P2/m", "property": "Mössbauer parameters", "of": {"nucleus": "121Sb"}, "method": {"name": "r²SCAN+rVV10", "program": "dft", "known_error": "In our tests its isomer shifts missed 16 measured ones by 0.5 mm/s on average, and its quadrupole couplings missed 83 measured ones of various elements, three of them Sb's, by 10% in the median."}, "notes": ["The parameters are for atoms at rest. Velocities are for the γ ray of 37.13 keV. The coupling is eQVzz, for the ground level's tabulated quadrupole moment Q of −543 mb (Stone, IAEA, INDC(NDS)-0833, 2021).", "The isomer shift is against InSb, from the density at the nucleus by a straight line that is fitted to the measured shifts of 16 sites. In our tests that line put InSb itself at +0.47 mm/s, and not at zero. How well it ranks similar crystals hasn't been tested.", "Spin–orbit coupling is left out, which can move the gradients at and beside Bi, Sb and Te. In our tests it moved some heavy elements' by next to nothing, and Bi's in Bi₂Se₃ by over half."], "caution": "Some of these results are doubtful; see the notes after them.", "values": {"sites": {"Sb": {"isomer_shift_mm_per_s": 1.6, "quadrupole_coupling_mm_per_s": -0.25, "Vzz_1e21_V_per_m2": 0.58, "asymmetry": 0.1, "Vzz_axis": "at 47° to its shortest bond (to Sc)"}}}, "structure": {"cell": {"a": 7.216, "b": 4.165, "c": 7.226, "beta": 109.43}, "sites": [["Sc", "2m", 0.2404, 0, 0.7415], ["Sc", "2n", 0.2442, 0.5, 0.2534], ["Bi", "1a", 0, 0, 0], ["Sb", "1f", 0, 0.5, 0.5], ["Te", "1e", 0.5, 0.5, 0], ["Te", "1g", 0.5, 0, 0.5]], "relaxed_in": "r²SCAN+rVV10", "starting_structure": "a calculated one from the Alexandria database"}, "ground_state": {"method": "r²SCAN+rVV10", "program": "dft", "energy_above_hull_meV_per_atom": 38, "magnetic_order": "none"}, "notes_on_the_results": {"notes": ["At Sb, a coarser mesh of k-points changes the quadrupole coupling by 0.02 mm/s.", "By Löwdin's projections, Sb's valence shell holds 1.59 s and 4.12 p electrons, of which the p orbital along the axis of Vzz holds 1.39 electrons, and the two across it 1.37 each on average. These counts move charge from anions to cations, so they compare only between sites with like neighbours, and to about 0.03 electron. In our tests an imbalance of under 0.2 electron followed the gradient poorly. In a few test crystals an s electron was worth about −19 mm/s of shift, and a p electron +1."]}, "run_times": {"this_property": ["r²SCAN+rVV10 single point with electric field gradients, 2 runs (8 atoms): 27 s (972 k-points) and 43 s (1,920 k-points) on 16 vCPUs (AMD EPYC).", "r²SCAN+rVV10 single point (8 atoms, 420 k-points): 19 s on 16 vCPUs (AMD EPYC).", "Together these used 24 vCPU-minutes."]}}